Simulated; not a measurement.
{"film": "amorphous In–Ga oxide (In:Ga = 1:2)", "defect": "one H in an oxygen vacancy", "method": "Plane-wave PAW DFT in VASP 6.6.1, with the potentials In_d, Ga_d_GW, Zn, O and H, at 450 eV, in a periodic amorphous cell of about 72 metal atoms, made self-consistent at the one k-point (¼, ¼, ¼). Each run begins with a rough one in PBEsol, which in a charged cell gives a BRMIX warning, as it starts from neutral atoms. Every run is a single point at a structure that r²SCAN relaxed in our DFT code, in a cell that a learned potential had quenched. A defect's structure is a minimum from a search about one site. It needn't be the lowest there, nor its charge the stable one. The cell has one defect for about 100 O, and a uniform background cancels any charge. Its O are matched to the perfect film's by the least movement, which also names any vacant site, and a distance from the defect is from the nearest of that site and its H. r²SCAN and LAK are meta-GGAs, and HSE06 is a screened hybrid. A shift is a core electron's binding energy, as XPS sees it, less its element's mean in the perfect cell. An initial-state shift has no hole, and is that of the depth of r²SCAN's 1s level, for the metals too. A shift with the hole comes from the cost in total energy of taking an electron from one atom's O 1s, In 3d, Ga 2p or Zn 2p shell and out of the cell, while the valence electrons relax, without spin, and the atoms and the other core electrons are held. That cost less the 1s level's depth is set against its mean over eight O, or two atoms of that metal, drawn at random from the perfect cell, and the difference is added to the initial-state shift. A defect's cell is aligned with the perfect one on the levels of the half of the atoms that lie furthest from the defect. The atoms described are any hydroxyl's O, the nearest metal to any H on metal and, where electrons are trapped, the nearby metal or pair of metals whose spheres gain most s electrons in r²SCAN. Beside an H, those must also match the metals that hold the electrons in our DFT code. If that leaves no O or no metal, the most changed one is added, which is that within 4 Å whose 1s level the defect moves most, up or down. In, Ga and Zn count as bonded to O within 2.65, 2.35 and 2.5 Å, and to H within 2.45, 2.2 and 2.25, and H to O within 1.3.", "film's_making": "The film is modelled by 8 cubic, periodic and stoichiometric cells of 180 atoms, with no surface and no hydrogen of their own. A learned potential cooled each from a melt, at 10 K/ps from 1,900 to 700 K, at no pressure. r²SCAN relaxed the cells to zero pressure, though a cube keeps a shear stress of about 1 GPa, and aged them: it put a vacancy (neutral, and +2) or a proton at each O, or a hydride beside each metal atom, relaxed, undid that and relaxed again, and kept any form that was over 0.04 eV lower with no O–O or metal–metal bond. A wider search can still find lower ones. A sputtered or ALD film isn't made so, and its structure may differ.", "known_errors": "An initial-state shift can have the wrong sign beside a defect: in our first 450 or so defects, r²SCAN's hole added 0.4 to 1.0 eV at a hydroxyl, and took 0.3 to 1.0 eV from a metal with trapped electrons, 0.2 ± 0.1 from a hydride's metal and 0.1 ± 0.2 from an O beside a vacancy. Beside a charged defect that was alone, with no free carriers, the shifts would be roughly 0.2 eV higher for each positive charge and lower for each negative one, which can be 100% of them, and that isn't added. The few drawn atoms leave the zero of the shifts with a hole unsure by about 0.04 eV, or 8% of a shift of 0.5 eV. In five defects' cells, a cutoff of 600 eV or four k-points moved r²SCAN's shifts by at most 0.01 eV, or 2% of their mean size. Between gases, such shifts were within about 5% of those of PySCF with all electrons, though each metal had only two or three gases. No larger cell was tried, and no second code has repeated a film.", "lab_check": "Against hydroxyls' measured O 1s shifts in eight crystalline hydroxides and oxyhydroxides, r²SCAN's were 14% (0.16 eV) off on average, mostly too small, which passes our bar of 25%. LAK's and HSE06's were 12% off. In amorphous InGaZnO₄, ZnGa₂O₄ and ZnAl₂O₄, seven separations of O 1s from a metal's line, less the same in that metal's own oxide, were 92% (0.23 eV) off in r²SCAN, which misses that bar, though the sources themselves scatter by 0.1 to 0.3 eV. The shifts of metal–metal bonds in GaSe and InSe had the right sign and were 33% too small, but are too few for a test. No shift at a vacancy or a hydride was checked.", "series": "XPS shifts: single H atoms in oxygen vacancies in amorphous In–Ga oxide (In:Ga = 1:2)", "cell": {"name": "cell 1, site 135", "atoms_with_no_defect": "In24 Ga48 O108", "side_Å": 13.02, "film's_density_g/cm³": 5.82}, "charge": "−1", "hydrogen_is": "H on metal", "metals_about_the_vacant_site_in_the_perfect_film": "InGa3", "atoms_within_4_Å_of_the_defect_or_described_below,_by_their_numbers_in_this_cell,_xyz_in_Å": "the vacant site: 0.30 0.40 -0.41; H 179: 0.00 0.00 0.00; Ga 64: 0.16 -1.18 0.97; In 16: -1.23 1.41 -1.26; Ga 51: 1.83 1.90 0.15; Ga 44: 1.69 -0.71 -2.03; O 123: 1.09 1.30 1.75; O 158: 2.69 0.72 -1.09; O 147: -2.39 -0.51 -0.69; O 96: 1.82 -1.83 -0.56; O 156: -0.10 -1.51 -2.36; O 86: -0.66 -2.73 0.16; Ga 28: -1.58 -2.01 -1.33; O 92: -1.03 -1.13 2.48; O 117: 1.18 0.58 -3.32; O 134: 1.51 -1.82 2.01; O 101: -1.75 1.70 2.02; O 116: 1.84 3.39 -0.92; Ga 67: -2.43 0.04 2.59; Ga 41: -0.15 2.17 2.83; Ga 53: -0.47 -0.39 -3.87; O 79: -1.66 0.95 -3.55; Ga 69: 2.98 -2.36 0.92; Ga 25: 0.42 3.93 -2.16; O 173: -3.05 2.47 -0.58; O 152: 3.50 2.28 0.98; In 11: 3.00 2.22 -2.67; In 8: 0.98 -3.70 -1.10", "about_this_form": ["Its H is bonded as at charge +1, and metals nearby trap the two further electrons. Except in Ga-rich films with no In, such forms nearly always lie over their site's form at +1 in HSE06, even with the Fermi level at the conduction edge."], "atoms": [{"line": "O 1s of atom 79", "is": "the most changed O within 4 Å", "neighbours_(and_how_many_O_each_metal_has)": "Ga at 1.83 Å (5 O), Ga at 1.86 Å (4 O), In at 2.37 Å (3 O)", "from_the_defect_Å": 3.74, "in_the_perfect_film": "Ga at 1.85 Å (5 O), Ga at 1.93 Å (5 O), In at 2.18 Å (5 O)", "moved_from_there_Å": 0.32, "initial-state_shift_in_r²SCAN_eV": -0.25, "of_which_the_change_from_the_perfect_film_eV": -0.42, "shift_with_the_hole_eV": {"r²SCAN": -0.33, "LAK": -0.33, "HSE06": -0.37}}, {"line": "Ga 2p of atom 64", "is": "the nearest metal to an H on metal", "neighbours": "O at 1.83, 1.93, 1.93 and 2.34 Å; H at 1.53 Å; nearest metal Ga at 3.00 Å", "from_the_defect_Å": 1.53, "in_the_perfect_film": "O at 1.85, 1.93, 1.96, 1.97 and 2.16 Å; nearest metal Ga at 3.04 Å", "moved_from_there_Å": 0.18, "initial-state_shift_in_r²SCAN_eV": -0.18, "of_which_the_change_from_the_perfect_film_eV": -0.47, "shift_with_the_hole_eV": {"r²SCAN": -0.5, "LAK": -0.5, "HSE06": -0.56}}, {"line": "In 3d of atom 16", "is": "a metal with a share of the trapped electrons", "neighbours": "O at 2.21, 2.32 and 2.37 Å; H at 2.26 Å; nearest metal Ga at 3.14 Å", "from_the_defect_Å": 2.02, "in_the_perfect_film": "O at 2.09, 2.12, 2.14, 2.16 and 2.18 Å; nearest metal Ga at 3.09 Å", "moved_from_there_Å": 0.38, "s_electrons_gained_in_r²SCAN": 0.32, "initial-state_shift_in_r²SCAN_eV": 0.16, "of_which_the_change_from_the_perfect_film_eV": -0.17, "shift_with_the_hole_eV": {"r²SCAN": -0.47, "LAK": -0.44, "HSE06": -0.52}}], "other_atoms_within_4_Å": {"columns": "the atom (and its neighbours), its distance from the defect in Å, its initial-state shift in r²SCAN, and the change in that from the perfect film, in eV", "rows": ["Ga 51 (4 O, was 5 O) 2.21 0.63 0.26", "Ga 44 (5 O, was 6 O) 2.40 0.17 0.11", "O 123 (InGa2) 2.44 0.71 0.30", "O 158 (In2Ga2) 2.51 0.62 0.36", "O 147 (InGa2) 2.54 0.07 -0.40", "O 96 (InGa3) 2.64 -0.17 -0.09", "O 156 (Ga3, was InGa3) 2.77 0.28 -0.06", "O 86 (In2Ga2) 2.81 0.56 -0.03", "Ga 28 (4 O) 2.88 0.21 -0.23", "O 92 (InGa2) 2.92 0.12 0.03", "O 117 (InGa3) 3.04 -0.25 -0.17", "O 134 (InGa2) 3.11 -0.42 0.12", "O 101 (Ga3) 3.17 0.60 -0.01", "O 116 (In2Ga2) 3.40 0.40 0.18", "Ga 67 (4 O) 3.55 0.13 0.03", "Ga 41 (4 O) 3.57 0.32 0.07", "Ga 53 (5 O) 3.64 -0.32 -0.21", "Ga 69 (6 O) 3.91 -0.30 0.08", "Ga 25 (5 O) 3.94 0.11 0.06", "O 173 (InGa2) 3.94 -0.12 -0.03", "O 152 (In3Ga) 3.96 -0.02 0.13", "In 11 (6 O) 3.96 0.04 0.10", "In 8 (5 O, was 6 O) 3.98 0.00 -0.06"]}, "initial-state_shifts_in_r²SCAN_of_the_cell's_107_O": {"mean_change_from_the_perfect_film_of_the_14_within_4_Å_eV": -0.01, "greatest_eV": {"here": 0.71, "at_the_same_sites_in_the_perfect_film": 0.63}, "number_over_+0.8_eV": {"here": 0, "at_the_same_sites_in_the_perfect_film": 0}}, "rough_addition_to_the_shifts_beside_the_defect_if_it_were_alone,_with_no_background_or_free_carriers,_as_a_point_charge_in_the_film's_calculated_static_permittivity_eV": -0.2, "mean_seconds_for_one_hole_on_16_vCPUs,_with_the_last_two_starting_from_r²SCAN's_orbitals": {"the start in PBEsol": 508, "r²SCAN": 599, "LAK": 723, "HSE06": 3403}, "run_times": ["r²SCAN ground state, with core levels and field gradients, in VASP, 2 runs (180 atoms): 533 to 735 s each on 16 vCPUs (AMD EPYC).", "single points with a core hole in r²SCAN, then LAK, then HSE06, in VASP, 3 runs (180 atoms): 4,572 to 6,350 s each on 16 vCPUs (AMD EPYC, Intel Xeon).", "LAK ground state, with core levels and field gradients, in VASP (180 atoms): 806 s on 16 vCPUs (Intel Xeon).", "HSE06 ground state, with core levels and field gradients, in VASP (180 atoms): 3,503 s on 16 vCPUs (AMD EPYC)."]}